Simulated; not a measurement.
{"formula": "OsAs2", "space_group": "Pnnm", "property": "relaxed structure and ground state", "method": {"name": "vdW-DF3-opt2", "program": "VASP 6.6.1", "in_general": "The crystal is relaxed with density functional theory in VASP, a plane-wave PAW code, using vdW-DF3-opt2, a nonlocal van der Waals functional, with spin. DFT starts from a learned potential's guess (PET-MAD or PET-OMat) where that lies near the starting structure, and from the starting structure too where the guess goes far. A few collinear magnetic orders are tried wherever a moment survives, and the relaxation keeps the starting symmetry unless such an order lowers it. All this is at 0 K, for perfectly ordered crystals, without zero-point energy, spin–orbit coupling or a Hubbard U. VASP gives the energies, forces and stresses, and our own optimiser moves the atoms and the cell, with the stress corrected for the finite cutoff."}, "values": {"volume_Å3_per_atom": 17.17, "density_g_per_cm3": 10.96, "formation_energy_eV_per_atom": -0.194, "band_gap_eV": 0.59, "least_direct_gap_eV": 0.89, "magnetic_order": "none"}, "structure": {"cell": {"a": 5.449, "b": 6.227, "c": 3.036}, "sites": [["Os", "2a", 0, 0, 0], ["As", "4g", 0.1707, 0.3653, 0]], "relaxed_in": "vdW-DF3-opt2", "starting_structure": "a measured one from the Crystallography Open Database", "before_relaxation": {"space_group": "Pnnm", "cell": {"a": 5.412, "b": 6.19, "c": 3.013}, "sites": [["Os", "2a", 0, 0, 0], ["As", "4g", 0.1701, 0.3671, 0]]}}, "measured": ["Measured at an unlisted temperature: a = 5.412 Å, b = 6.190 Å and c = 3.013 Å (Acta Chemica Scandinavica A 31, 253, 1977; COD 9009917). The relaxed volume is 2.1% larger. In the measured cell, the relaxed fractional coordinates put every atom within 0.02 Å of its measured place."], "notes_on_the_results": {"notes": ["Relaxed OsAs₂: space group Pnnm, 6 atoms in the primitive cell, 17.17 Å³ per atom, 10.96 g/cm³", "Neighbours: Os has 6 As (2 at 2.46 and 4 at 2.50 Å) and 2 Os at 3.04 Å [OsAs₆ octahedron, angles 75 to 105°]. As has 3 Os (1 at 2.46 and 2 at 2.50 Å) and 1 As at 2.50 Å.", "Formation energy: −0.194 eV per atom, from hcp Os (space group P6_3/mmc) and grey As (space group R-3m).", "Magnetism: no moments survive from a start with parallel spins.", "Band gap (vdW-DF3-opt2): 0.59 eV, indirect, from a point near k = (0, 0.37, 0.19) to a point near k = (0.5, 0.5, 0.28). The least direct gap is 0.89 eV, at a point near k = (0.01, 0.26, 0.23). Here k is in the reciprocal axes of the conventional cell."]}, "run_times": {"this_calculation": ["The learned potential PET-MAD, first guess at the structure, which DFT may not use (6 atoms): 12 s on 4 vCPUs (AMD EPYC).", "VASP, vdW-DF3-opt2 single point, 3 runs (6 atoms): from 40 s (256 k-points) to 41 s (54 k-points, spin-polarised, light settings) on 16 vCPUs, summing to 2.0 min.", "The learned potential PET-OMat, finite-difference Hessian to precondition DFT's relaxation (6 atoms): 10 s on 4 vCPUs (AMD EPYC).", "VASP, vdW-DF3-opt2 relaxation (6 atoms, 90 k-points, 4 steps): 1.8 min on 16 vCPUs (AMD EPYC).", "VASP, vdW-DF3-opt2 single point with band energies (6 atoms, 200 k-points, bands at 339 k-points): 2.7 min on 16 vCPUs (AMD EPYC).", "Together these used 1.8 vCPU-hours."]}}